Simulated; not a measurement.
{"material": "BiGaO₃/Ba₀.₅Ca₀.₅GeO₃ on Ba₀.₅Ca₀.₅GeO₃(001)", "family": "junctions of perovskite oxides", "design": {"substrate": "Ba0.5Ca0.5GeO3", "face": "001", "first": "BiGaO3", "second": "Ba0.5Ca0.5GeO3"}, "junction": "BiGaO₃/Ba₀.₅Ca₀.₅GeO₃ on Ba₀.₅Ca₀.₅GeO₃(001)", "structure": "perovskite", "substrate": "Ba₀.₅Ca₀.₅GeO₃", "face": "(001)", "method": {"program": "dft", "version": "0.2.0 for most permittivities and relaxations of superlattices", "settings": "PAW at 520 eV. Each layer is relaxed in r²SCAN as a strained bulk crystal. Its band edges are those of a dielectric-dependent hybrid, which is PBE0 with its share of exact exchange set once to the inverse of the layer's electronic permittivity in r²SCAN. r²SCAN adds the shifts from a finer k-mesh and from spin–orbit coupling. The potentials at the atoms of an r²SCAN superlattice line up the two layers, whose middles are held while the interfaces relax, and the barriers are the mean of its two interfaces'."}, "check_against_measurements": {"summary": "The barrier for holes was compared with five measured junctions (Schafranek et al., 2011; Treske et al., 2015; Baniecki et al., 2017; Kim et al., 2019; Hoffmann et al., 2026), which are too few for a verdict. Two of the five are photoemission values that their authors think 0.3 and 0.4 eV too small, and two more junctions were left out since laboratories disagree. Its mean error was 0.58 eV in a value, more than the measured values' mean size of 0.34 eV, and 0.43 eV in a change between two junctions, which beats predicting no change (0.73 eV) only through one of the five. Two barriers calculated as 1.1 eV were measured as 0.16 and 0.30 eV, and one calculated as −0.54 eV as 0.15 eV. HSE06, which hadn't been chosen beforehand, did better on the same five, with 0.37 eV in a value and 0.16 eV in a change. The barrier for electrons did worse than predicting no change, with a mean error of 1.2 eV on six junctions, whose values were derived from valence offsets and gaps, or from tunnelling fits that their authors call underestimates (Kim et al., 2017 and 2019; Cho et al., 2021). Alloys and the gaps are unchecked.", "properties": {"barrier for holes": {"bar": "missed, with too few cases, an error in a change of 0.43 eV, against a bar of 0.35 and 0.73 for predicting no change, and an error in a value of 0.58 eV, against a bar of 0.17", "least_change_taken_as_resolved": "0.75 eV"}}, "failed": {"barrier for electrons": "an error in a change of 0.83 eV, against a bar of 0.13 and 0.27 for predicting no change"}}, "warnings": "An alloy is one small ordered cell, the interfaces are undoped, and the atoms don't vibrate. Whether a layer could be grown, or would relax its strain, separate or take another structure, is untested. Each bulk layer keeps a centre of inversion, so a ferroelectric is calculated unpolarised. The superlattice's free planes can polarise. In five junctions with a titanate, barring their moves in the plane changed the r²SCAN line-up by up to 0.05 eV. Relaxed in the DFT code's r²SCAN, eleven alloys' lattice constants lay from 0.1% below to 0.8% above the interpolated ones, so an alloy's strains can be out by that much. Two B cations in equal amounts are in rock-salt order, whose gap may be far from a random alloy's. The layers share an AO plane at one interface and a BO₂ plane at the other, and the barriers are the mean of the two. Those planes leave no charge even where the cations' valences differ, so any electron gas is left out.", "definitions": "The barrier for electrons is the second layer's conduction edge less the first's, and that for holes is the first's valence edge less the second's. Of the four methods, the last is the result, and the only one that the check against measurements speaks of. The substrate only sets the lattice in the plane. Strain is positive under tension, against a lattice that in an alloy is interpolated linearly between calculated ones.", "barriers_from_the_first_layer_into_the_second_eV": {"r²SCAN": {"electrons": -2.984, "holes": 0.569}, "HSE06": {"electrons": -2.932, "holes": 0.879}, "dielectric-dependent hybrid": {"electrons": -2.858, "holes": 1.116}, "that hybrid with spin–orbit coupling": {"electrons": -2.18, "holes": 1.085}}, "calculated_alignment": "staggered (type II)", "layers": [{"material": "BiGaO₃", "is_an_ordered_model_of_an_alloy": false, "strains_along_the_cell_vectors_in_the_plane_percent": [-1.44, -1.44], "principal_strains_in_the_plane_percent": [-1.44, -1.44], "strain_along_the_growth_percent": 1.42, "mean_bonds_A": {"Ga–O": 1.988}, "mean_B_O_B_angles_degrees": {"in the plane": 151.6, "across the plane": 153.5}, "electronic_permittivity_r2scan": 6.18, "share_of_exact_exchange": 0.162, "orbitals_of_the_edges_r2scan": {"valence": {"O 2p": 0.818, "Bi 6s": 0.169}, "conduction": {"O 2s": 0.111, "O 2p": 0.22, "Bi 6p": 0.661}}, "gap_eV": {"r²SCAN": 3.43, "HSE06": 4.055, "dielectric-dependent hybrid": 4.136, "that hybrid with spin–orbit coupling": 3.489}, "structure_before_relaxing_A": {"symbols": ["O", "O", "O", "O", "O", "O", "O", "O", "O", "O", "O", "O", "Ga", "Ga", "Ga", "Ga", "Bi", "Bi", "Bi", "Bi"], "cell": [[5.406, 0.0, 0.0], [0.0, 5.406, 0.0], [0.0, 0.0, 7.824816]], "positions": [[1.21635, 1.48665, -0.195619], [3.91935, 1.21635, 0.195619], [1.48665, 4.18965, -0.195619], [4.18965, 3.91935, 0.195619], [0.270301, 0.0, 1.956204], [2.432699, 2.703, 1.956204], [1.21635, 1.48665, 4.108028], [3.91935, 1.21635, 3.716789], [1.48665, 4.18965, 4.108028], [4.18965, 3.91935, 3.716789], [-0.270301, 0.0, 5.868612], [2.973301, 2.703, 5.868612], [0.0, 0.0, 0.0], [2.703, 2.703, 0.0], [0.0, 0.0, 3.912408], [2.703, 2.703, 3.912408], [2.703, 0.0, 1.956204], [0.0, 2.703, 1.956204], [2.703, 0.0, 5.868612], [0.0, 2.703, 5.868612]]}, "structure_after_relaxing_A": {"symbols": ["O", "O", "O", "O", "O", "O", "O", "O", "O", "O", "O", "O", "Ga", "Ga", "Ga", "Ga", "Bi", "Bi", "Bi", "Bi"], "cell": [[5.406, 0.0, 0.0], [0.0, 5.406, 0.0], [0.0, 0.0, 7.867391]], "positions": [[1.090143, 1.595096, 7.542006], [3.793143, 1.107904, 0.325386], [1.612857, 4.298096, 7.542006], [4.315857, 3.810904, 0.325386], [0.452973, 0.096998, 1.966848], [2.250027, 2.799998, 1.966848], [1.090143, 1.595096, 4.259081], [3.793143, 1.107904, 3.60831], [1.612857, 4.298096, 4.259081], [4.315857, 3.810904, 3.60831], [4.953027, -0.096998, 5.900543], [3.155973, 2.606002, 5.900543], [0.0, 0.0, -0.0], [2.703, 2.703, -0.0], [0.0, 0.0, 3.933696], [2.703, 2.703, 3.933696], [2.738681, -0.208606, 1.966848], [-0.035681, 2.494394, 1.966848], [2.667319, 0.208606, 5.900543], [0.035681, 2.911606, 5.900543]]}}, {"material": "Ba₀.₅Ca₀.₅GeO₃", "is_an_ordered_model_of_an_alloy": true, "strains_along_the_cell_vectors_in_the_plane_percent": [0.0, 0.0], "principal_strains_in_the_plane_percent": [0.0, 0.0], "strain_along_the_growth_percent": -0.37, "mean_bonds_A": {"Ge–O": 1.912}, "mean_B_O_B_angles_degrees": {"in the plane": 173.9, "across the plane": 172.3}, "electronic_permittivity_r2scan": 4.59, "share_of_exact_exchange": 0.218, "orbitals_of_the_edges_r2scan": {"valence": {"O 2p": 0.999}, "conduction": {"O 2s": 0.203, "O 2p": 0.168, "Ge 4s": 0.624}}, "gap_eV": {"r²SCAN": 1.015, "HSE06": 2.002, "dielectric-dependent hybrid": 2.394, "that hybrid with spin–orbit coupling": 2.394}, "structure_before_relaxing_A": {"symbols": ["O", "O", "O", "O", "O", "O", "O", "O", "O", "O", "O", "O", "Ge", "Ge", "Ge", "Ge", "Ba", "Ca", "Ba", "Ca"], "cell": [[5.406, 0.0, 0.0], [0.0, 5.406, 0.0], [0.0, 0.0, 7.645]], "positions": [[1.21635, 1.48665, -0.191131], [3.91935, 1.21635, 0.191131], [1.48665, 4.18965, -0.191131], [4.18965, 3.91935, 0.191131], [0.270292, 0.0, 1.91125], [2.432708, 2.703, 1.91125], [1.21635, 1.48665, 4.013631], [3.91935, 1.21635, 3.631369], [1.48665, 4.18965, 4.013631], [4.18965, 3.91935, 3.631369], [-0.270292, 0.0, 5.73375], [2.973292, 2.703, 5.73375], [0.0, 0.0, 0.0], [2.703, 2.703, 0.0], [0.0, 0.0, 3.8225], [2.703, 2.703, 3.8225], [2.703, 0.0, 1.91125], [0.0, 2.703, 1.91125], [2.703, 0.0, 5.73375], [0.0, 2.703, 5.73375]]}, "structure_after_relaxing_A": {"symbols": ["O", "O", "O", "O", "O", "O", "O", "O", "O", "O", "O", "O", "Ge", "Ge", "Ge", "Ge", "Ba", "Ca", "Ba", "Ca"], "cell": [[5.406, 0.0, 0.0], [0.0, 5.406, 0.0], [0.0, 0.0, 7.616393]], "positions": [[1.288258, 1.414679, 7.509235], [4.099113, 1.396338, 0.006724], [1.306887, 4.009662, 7.609669], [4.117742, 3.991321, 0.107158], [0.051219, 0.112323, 1.904098], [2.577629, 2.657731, 1.904098], [1.288258, 1.414679, 3.915355], [4.099113, 1.396338, 3.801472], [1.306887, 4.009662, 3.814921], [4.117742, 3.991321, 3.701038], [5.354781, -0.112323, 5.712295], [2.828371, 2.748269, 5.712295], [-0.0, -0.0, 0.0], [2.703, 2.703, 0.0], [-0.0, -0.0, 3.808197], [2.703, 2.703, 3.808197], [2.705642, -0.002765, 1.904098], [0.025313, 2.67775, 1.904098], [2.700358, 0.002765, 5.712295], [-0.025313, 2.72825, 5.712295]]}}], "superlattice": {"thicknesses_A": {"Ba₀.₅Ca₀.₅GeO₃": 20.9, "BiGaO₃": 25.6}, "atoms_held": [1, 3, 6, 8, 11, 14, 17, 20, 23, 26, 29, 31, 34, 36, 39, 42, 45, 48, 51, 53, 56, 59, 63, 66, 70, 73, 76, 79, 82, 85, 89, 92, 95, 98, 102, 105, 108, 111, 115, 118], "structure_before_relaxing_A": {"symbols": ["O", "O", "O", "O", "O", "O", "O", "O", "O", "O", "O", "O", "O", "O", "O", "O", "O", "O", "O", "O", "O", "O", "O", "O", "O", "O", "O", "O", "O", "O", "O", "O", "O", "Ge", "Ge", "Ge", "Ge", "Ge", "Ge", "Ge", "Ge", "Ge", "Ge", "Ge", "Ba", "Ba", "Ba", "Ca", "Ca", "Ca", "Ba", "Ba", "Ca", "Ca", "Ca", "O", "O", "O", "O", "O", "O", "O", "O", "O", "O", "O", "O", "O", "O", "O", "O", "O", "O", "O", "O", "O", "O", "O", "O", "O", "O", "O", "O", "O", "O", "O", "O", "O", "O", "O", "O", "O", "O", "O", "Ga", "Ga", "Ga", "Ga", "Ga", "Ga", "Ga", "Ga", "Ga", "Ga", "Ga", "Ga", "Ga", "Bi", "Bi", "Bi", "Bi", "Bi", "Bi", "Bi", "Bi", "Bi", "Bi", "Bi", "Bi", "Bi"], "cell": [[5.406, 0.0, 0.0], [0.0, 5.406, 0.0], [0.0, 0.0, 46.514102]], "positions": [[1.288258, 1.414679, 46.406943], [1.288258, 1.414679, 7.509235], [1.288258, 1.414679, 15.125628], [4.099113, 1.396338, 7.623117], [4.099113, 1.396338, 15.23951], [1.306887, 4.009662, 46.507377], [1.306887, 4.009662, 7.609669], [1.306887, 4.009662, 15.226062], [4.117742, 3.991321, 7.723551], [4.117742, 3.991321, 15.339944], [0.051219, 0.112323, 1.904098], [0.051219, 0.112323, 9.520491], [0.051219, 0.112323, 17.136884], [2.577629, 2.657731, 1.904098], [2.577629, 2.657731, 9.520491], [2.577629, 2.657731, 17.136884], [1.288258, 1.414679, 3.915355], [1.288258, 1.414679, 11.531748], [1.288258, 1.414679, 19.148141], [4.099113, 1.396338, 3.801472], [4.099113, 1.396338, 11.417865], [4.099113, 1.396338, 19.034258], [1.306887, 4.009662, 3.814921], [1.306887, 4.009662, 11.431314], [1.306887, 4.009662, 19.047707], [4.117742, 3.991321, 3.701038], [4.117742, 3.991321, 11.317431], [4.117742, 3.991321, 18.933824], [5.354781, 5.293677, 5.712295], [5.354781, 5.293677, 13.328688], [2.828371, 2.748269, 5.712295], [2.828371, 2.748269, 13.328688], [2.828371, 2.748269, 20.945081], [-0.0, -0.0, -0.0], [-0.0, -0.0, 7.616393], [-0.0, -0.0, 15.232786], [2.703, 2.703, 7.616393], [2.703, 2.703, 15.232786], [-0.0, -0.0, 3.808197], [-0.0, -0.0, 11.42459], [-0.0, -0.0, 19.040983], [2.703, 2.703, 3.808197], [2.703, 2.703, 11.42459], [2.703, 2.703, 19.040983], [2.705642, 5.403235, 1.904098], [2.705642, 5.403235, 9.520491], [2.705642, 5.403235, 17.136884], [0.025313, 2.67775, 1.904098], [0.025313, 2.67775, 9.520491], [0.025313, 2.67775, 17.136884], [2.700358, 0.002765, 5.712295], [2.700358, 0.002765, 13.328688], [5.380687, 2.72825, 5.712295], [5.380687, 2.72825, 13.328688], [5.380687, 2.72825, 20.945081], [1.090143, 1.595096, 22.586543], [1.090143, 1.595096, 30.453934], [1.090143, 1.595096, 38.321325], [3.793143, 1.107904, 23.237314], [3.793143, 1.107904, 31.104705], [3.793143, 1.107904, 38.972096], [3.793143, 1.107904, 0.325386], [1.612857, 4.298096, 22.586543], [1.612857, 4.298096, 30.453934], [1.612857, 4.298096, 38.321325], [4.315857, 3.810904, 23.237314], [4.315857, 3.810904, 31.104705], [4.315857, 3.810904, 38.972096], [4.315857, 3.810904, 0.325386], [0.452973, 0.096998, 24.878776], [0.452973, 0.096998, 32.746167], [0.452973, 0.096998, 40.613558], [2.250027, 2.799998, 24.878776], [2.250027, 2.799998, 32.746167], [2.250027, 2.799998, 40.613558], [1.090143, 1.595096, 27.171009], [1.090143, 1.595096, 35.0384], [1.090143, 1.595096, 42.905791], [3.793143, 1.107904, 26.520238], [3.793143, 1.107904, 34.387629], [3.793143, 1.107904, 42.25502], [1.612857, 4.298096, 27.171009], [1.612857, 4.298096, 35.0384], [1.612857, 4.298096, 42.905791], [4.315857, 3.810904, 26.520238], [4.315857, 3.810904, 34.387629], [4.315857, 3.810904, 42.25502], [4.953027, 5.309002, 20.94508], [4.953027, 5.309002, 28.812471], [4.953027, 5.309002, 36.679862], [4.953027, 5.309002, 44.547253], [3.155973, 2.606002, 28.812471], [3.155973, 2.606002, 36.679862], [3.155973, 2.606002, 44.547253], [-0.0, -0.0, 22.911928], [-0.0, -0.0, 30.779319], [-0.0, -0.0, 38.64671], [2.703, 2.703, 22.911928], [2.703, 2.703, 30.779319], [2.703, 2.703, 38.64671], [2.703, 2.703, -0.0], [-0.0, -0.0, 26.845624], [-0.0, -0.0, 34.713015], [-0.0, -0.0, 42.580406], [2.703, 2.703, 26.845624], [2.703, 2.703, 34.713015], [2.703, 2.703, 42.580406], [2.738681, 5.197394, 24.878776], [2.738681, 5.197394, 32.746167], [2.738681, 5.197394, 40.613558], [5.370319, 2.494394, 24.878776], [5.370319, 2.494394, 32.746167], [5.370319, 2.494394, 40.613558], [2.667319, 0.208606, 20.94508], [2.667319, 0.208606, 28.812471], [2.667319, 0.208606, 36.679862], [2.667319, 0.208606, 44.547253], [0.035681, 2.911606, 28.812471], [0.035681, 2.911606, 36.679862], [0.035681, 2.911606, 44.547253]]}, "structure_after_relaxing_A": {"symbols": ["O", "O", "O", "O", "O", "O", "O", "O", "O", "O", "O", "O", "O", "O", "O", "O", "O", "O", "O", "O", "O", "O", "O", "O", "O", "O", "O", "O", "O", "O", "O", "O", "O", "Ge", "Ge", "Ge", "Ge", "Ge", "Ge", "Ge", "Ge", "Ge", "Ge", "Ge", "Ba", "Ba", "Ba", "Ca", "Ca", "Ca", "Ba", "Ba", "Ca", "Ca", "Ca", "O", "O", "O", "O", "O", "O", "O", "O", "O", "O", "O", "O", "O", "O", "O", "O", "O", "O", "O", "O", "O", "O", "O", "O", "O", "O", "O", "O", "O", "O", "O", "O", "O", "O", "O", "O", "O", "O", "O", "Ga", "Ga", "Ga", "Ga", "Ga", "Ga", "Ga", "Ga", "Ga", "Ga", "Ga", "Ga", "Ga", "Bi", "Bi", "Bi", "Bi", "Bi", "Bi", "Bi", "Bi", "Bi", "Bi", "Bi", "Bi", "Bi"], "cell": [[5.406, 0.0, 0.0], [0.0, 5.406, 0.0], [0.0, 0.0, 46.514102]], "positions": [[1.199024, 1.434895, 46.238347], [1.288258, 1.414679, 7.509235], [1.278981, 1.411211, 15.103233], [4.099113, 1.396338, 7.623117], [4.088521, 1.397683, 15.28244], [1.461119, 4.207186, 46.230459], [1.306887, 4.009662, 7.609669], [1.292933, 3.999398, 15.189622], [4.117742, 3.991321, 7.723551], [4.103917, 3.986156, 15.363383], [0.103294, 0.1396, 1.906451], [0.051219, 0.112323, 9.520491], [0.121236, 0.104806, 17.139679], [2.475531, 2.661481, 1.943947], [2.577629, 2.657731, 9.520491], [2.447463, 2.668225, 17.161405], [1.270684, 1.409436, 3.959466], [1.288258, 1.414679, 11.531748], [1.303162, 1.398047, 19.30824], [4.089037, 1.395192, 3.774718], [4.099113, 1.396338, 11.417865], [4.071114, 1.339516, 18.919372], [1.280599, 4.006751, 3.854893], [1.306887, 4.009662, 11.431314], [1.45419, 4.097225, 19.271694], [4.102456, 4.001241, 3.68184], [4.117742, 3.991321, 11.317431], [4.240691, 3.903755, 18.787976], [5.334983, 5.294268, 5.72304], [5.354781, 5.293677, 13.328688], [2.847104, 2.747254, 5.711271], [2.828371, 2.748269, 13.328688], [3.065753, 2.647986, 20.903626], [-0.012338, 0.004853, -0.020582], [0.0, 0.0, 7.616393], [0.003792, -0.010123, 15.241895], [2.703, 2.703, 7.616393], [2.680724, 2.701204, 15.239938], [-0.000978, -0.00337, 3.815859], [0.0, 0.0, 11.42459], [-0.025513, -0.002141, 19.069291], [2.680084, 2.699299, 3.805923], [2.703, 2.703, 11.42459], [2.770505, 2.740466, 19.060001], [2.713814, 5.386421, 1.868943], [2.705642, 5.403235, 9.520491], [2.705783, 5.395372, 17.163079], [0.02023, 2.646387, 2.067994], [0.025313, 2.67775, 9.520491], [0.002886, 2.639056, 17.060175], [2.69662, 0.001622, 5.712359], [2.700358, 0.002765, 13.328688], [5.371427, 2.728916, 5.746274], [5.380687, 2.72825, 13.328688], [5.424915, 2.834129, 20.858992], [1.161462, 1.547309, 22.487541], [1.090143, 1.595096, 30.453934], [1.095231, 1.601903, 38.322376], [3.782288, 1.079745, 23.088471], [3.793143, 1.107904, 31.104705], [3.816952, 1.123777, 38.971958], [3.988526, 1.189922, -0.045023], [1.64644, 4.327854, 22.698956], [1.612857, 4.298096, 30.453934], [1.626757, 4.303714, 38.325434], [4.313391, 3.801251, 23.219178], [4.315857, 3.810904, 31.104705], [4.345779, 3.795254, 38.955512], [4.362246, 3.828459, 0.183704], [0.437288, 0.097403, 24.862964], [0.452973, 0.096998, 32.746167], [0.439072, 0.092209, 40.59872], [2.259081, 2.810405, 24.87285], [2.250027, 2.799998, 32.746167], [2.262833, 2.803502, 40.594451], [1.095321, 1.603879, 27.159543], [1.090143, 1.595096, 35.0384], [1.155643, 1.53649, 42.9411], [3.811101, 1.121907, 26.509001], [3.793143, 1.107904, 34.387629], [3.784452, 1.072249, 42.378886], [1.636443, 4.312205, 27.141185], [1.612857, 4.298096, 35.0384], [1.658758, 4.334593, 42.758831], [4.348401, 3.796016, 26.514132], [4.315857, 3.810904, 34.387629], [4.315066, 3.800215, 42.232932], [5.10214, 5.255929, 20.902271], [4.956332, 5.305172, 28.803077], [4.953027, 5.309002, 36.679862], [5.078663, 5.205013, 44.552168], [3.158688, 2.615085, 28.810102], [3.155973, 2.606002, 36.679862], [3.047805, 2.666514, 44.533763], [0.008181, -0.01695, 22.876069], [0.0, 0.0, 30.779319], [-0.00303, 0.008559, 38.64141], [2.693366, 2.723304, 22.878487], [2.703, 2.703, 30.779319], [2.713933, 2.69803, 38.634047], [2.72795, 2.72648, 0.002945], [-0.002552, 0.013327, 26.830487], [0.0, 0.0, 34.713015], [0.019321, -0.021835, 42.563116], [2.713303, 2.696556, 26.842629], [2.703, 2.703, 34.713015], [2.685044, 2.717819, 42.571864], [2.69611, 5.165296, 24.825628], [2.738681, 5.197394, 32.746167], [2.70222, 5.16906, 40.658811], [5.360318, 2.52187, 24.885012], [5.370319, 2.494394, 32.746167], [5.364798, 2.511311, 40.571135], [2.623666, 0.268695, 21.096217], [2.667065, 0.2043, 28.801616], [2.667319, 0.208606, 36.679862], [2.651115, 0.284847, 44.416633], [0.034916, 2.912595, 28.808226], [0.035681, 2.911606, 36.679862], [-0.064977, 2.886293, 44.715014]]}}, "run_times": ["r²SCAN relaxation of a strained layer in the DFT code, 4 runs (20 atoms): 25 to 73 s each on 16 vCPUs (AMD EPYC, Intel Xeon).", "r²SCAN bands and permittivity of a strained layer in the DFT code, 2 runs (20 atoms): 72 to 76 s each on 16 vCPUs (AMD EPYC, Intel Xeon).", "r²SCAN, HSE06, dielectric-dependent hybrid and spin–orbit levels of a strained layer in the DFT code, 2 runs (20 atoms): 105 to 130 s each on 16 vCPUs (AMD EPYC, Intel Xeon).", "r²SCAN relaxation of the superlattice (120 atoms): 510 s on 16 vCPUs (Intel Xeon)."]}